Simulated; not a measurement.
{"film": "amorphous In–Zn oxide (In:Zn = 1:5)", "defect": "one added H", "method": "Plane-wave PAW DFT in VASP 6.6.1, with the potentials In_d, Ga_d_GW, Zn, O and H, at 450 eV, in a periodic amorphous cell of about 72 metal atoms, made self-consistent at the one k-point (¼, ¼, ¼). Each run begins with a rough one in PBEsol, which in a charged cell gives a BRMIX warning, as it starts from neutral atoms. Every run is a single point at a structure that r²SCAN relaxed in our DFT code, in a cell that a learned potential had quenched. A defect's structure is a minimum from a search about one site. It needn't be the lowest there, nor its charge the stable one. The cell has one defect for about 100 O, and a uniform background cancels any charge. Its O are matched to the perfect film's by the least movement, which also names any vacant site, and a distance from the defect is from the nearest of that site and its H. The O K edge is the absorption of X-rays by one O's 1s electron, in the dipole approximation, as the mean of three polarisations. The cell is made self-consistent, without spin, with a whole 1s electron or half of one taken from that O and from the cell, in the meta-GGA r²SCAN or LAK. With that density held, the empty levels are found at four special k-points. A line's energy is its level, plus the cost in total energy of the whole hole in the same functional, plus one constant for each method, which puts crystalline ZnO's highest peak at 537.6 eV, the median of seven published spectra, which span 1.1 eV. Lines are Gaussians, 1 eV wide at half height, and there are no vibrations or excitations of a second electron. Everything is for 528 to 548 eV. The edge is where the cross-section first reaches 0.25 Mb, the mean energy is weighted by it, and a peak is a maximum that stands out by 3% of the highest. An initial-state shift is the depth of r²SCAN's 1s level with no hole, less the mean in the perfect cell. For that, the levels of the half of the atoms that lie furthest from the defect are aligned with the perfect cell's. The O is the hydroxyl's, or at a vacancy the one within 4 Å whose level the vacancy changes most, up or down. It's compared with the O at the same site of the perfect film. A film's spectrum would be the mean over all its O. The initial-state shifts aren't corrected for the charged defect's periodic images or background. In, Ga and Zn count as bonded to O within 2.65, 2.35 and 2.5 Å, and to H within 2.45, 2.2 and 2.25, and H to O within 1.3.", "film's_making": "The film is modelled by 6 cubic, periodic and stoichiometric cells of 150 atoms, with no surface and no hydrogen of their own. A learned potential cooled each from a melt, at 30 K/ps from 1,900 to 700 K, at no pressure. Most compositions were cooled more slowly, but those like this one then tend to crystallise. 2 more of this film's cells were dropped for beginning to crystallise. r²SCAN relaxed the cells to zero pressure, though a cube keeps a shear stress of about 1 GPa, and aged them: it put a vacancy (neutral, and +2) or a proton at each O, or a hydride beside each metal atom, relaxed, undid that and relaxed again, and kept any form that was over 0.04 eV lower with no O–O or metal–metal bond. A wider search can still find lower ones. A sputtered or ALD film isn't made so, and its structure may differ.", "known_errors": "At three sites in r²SCAN with a whole hole, a 3×3×3 mesh in place of the four k-points changed the cross-section by 1% on average, and moved the edge and peaks by at most 0.1 eV, though a faint peak can come or go. No larger cell was tried, and no second code has repeated a spectrum.", "lab_check": "Six measured peaks of crystalline β-Ga₂O₃, In₂O₃ and Mg(OH)₂ were compared with our nearest ones. On the scale that we had fixed beforehand, from the highest peaks of ZnO and MgO, r²SCAN's with a whole hole were 1.0 eV off on average, or 30% of the peaks' spacing, which misses our bar of 15%. That matched different peaks of MgO, so after seeing the spectra we set the scale here on ZnO alone. On it the miss is 0.5 eV (15%) with a whole hole in either functional, which is no fresh test. Half a hole does as well on the oxides, but gives no separate first peak in the hydroxide. The heights weren't checked, and we found no measured spectrum of a film like these or of a defect.", "series": "O K edges: added H atoms in amorphous In–Zn oxide (In:Zn = 1:5)", "cell": {"name": "cell 4, site 79", "atoms_with_no_defect": "In12 Zn60 O78", "side_Å": 12.29, "film's_density_g/cm³": 5.92}, "charge": "+1", "hydrogen_is": "a hydroxyl", "atoms_within_4_Å_of_the_defect_or_described_below,_by_their_numbers_in_this_cell,_xyz_in_Å": "H 150: 0.00 0.00 0.00; O 110: -0.69 0.63 -0.37; O 85: 1.29 -0.84 0.30; Zn 16: 1.76 1.00 0.97; Zn 62: -2.09 -0.75 -0.54; Zn 61: 0.51 1.51 -1.80; Zn 30: -1.16 1.98 1.05; Zn 25: 1.54 -1.29 -1.62; Zn 64: 0.47 -2.13 1.53; O 123: -1.51 -2.03 0.86; O 118: 0.54 2.03 2.08; O 79: 2.10 2.04 -0.66; O 74: -0.08 -0.86 2.96; O 106: 1.05 -0.02 -3.03; O 99: -2.47 1.18 2.30; In 11: -2.20 -0.93 2.67; Zn 42: 3.30 -1.32 0.47; O 125: -2.73 -1.14 -2.29; O 116: -0.55 2.77 -2.68; O 124: 1.19 -3.23 -1.82; O 93: -3.92 -0.19 0.04; O 109: 3.73 0.58 1.09; O 87: 3.54 -1.02 -1.45", "O": "atom 110", "is": "a hydroxyl's O", "neighbours_(and_how_many_O_each_metal_has)": "Zn at 1.97 Å (4 O), Zn at 2.01 Å (4 O), Zn at 2.06 Å (4 O); H at 1.006 Å", "from_the_defect_Å": 1.01, "in_the_perfect_film": "Zn at 1.91 Å (4 O), Zn at 1.94 Å (4 O), Zn at 1.95 Å (4 O), Zn at 2.11 Å (4 O)", "moved_from_there_Å": 0.19, "initial-state_shift_in_r²SCAN_eV": 1.01, "of_which_the_change_from_the_perfect_film_eV": 1.2, "absorption_in_the_perfect_film": {"cross-section_in_Mb_at_every_0.5_eV_from_528_eV": {"r²SCAN, whole hole": "0.00 0.00 0.00 0.00 0.00 0.01 0.05 0.13 0.25 0.33 0.43 0.60 0.75 0.78 0.89 0.97 0.93 0.97 1.08 1.13 0.99 0.79 0.64 0.59 0.58 0.55 0.52 0.50 0.46 0.40 0.35 0.32 0.32 0.32 0.31 0.30 0.30 0.29 0.29 0.31 0.29", "r²SCAN, half a hole": "0.00 0.00 0.00 0.00 0.02 0.05 0.11 0.19 0.25 0.31 0.42 0.55 0.62 0.72 0.83 0.86 0.88 1.00 1.28 1.42 1.24 1.00 0.88 0.82 0.77 0.76 0.73 0.67 0.59 0.51 0.46 0.43 0.41 0.40 0.38 0.37 0.34 0.34 0.36 0.33 0.29", "LAK, whole hole": "0.00 0.00 0.00 0.00 0.00 0.01 0.06 0.15 0.26 0.34 0.46 0.63 0.73 0.74 0.86 0.93 0.91 0.95 1.05 1.10 0.95 0.76 0.62 0.56 0.55 0.52 0.49 0.48 0.44 0.38 0.33 0.31 0.30 0.31 0.30 0.29 0.30 0.28 0.29 0.30 0.28"}, "peaks_in_eV_(and_Mb)": {"r²SCAN, whole hole": "535.5 (0.97), 537.4 (1.14)", "r²SCAN, half a hole": "537.4 (1.43)", "LAK, whole hole": "537.4 (1.10)"}, "edge_eV": {"r²SCAN, whole hole": 532.02, "r²SCAN, half a hole": 531.96, "LAK, whole hole": 531.93}, "mean_energy_eV": {"r²SCAN, whole hole": 538.55, "r²SCAN, half a hole": 538.86, "LAK, whole hole": 538.49}}, "absorption_with_the_defect": {"cross-section_in_Mb_at_every_0.5_eV_from_528_eV": {"r²SCAN, whole hole": "0.00 0.00 0.00 0.00 0.00 0.00 0.00 0.00 0.00 0.02 0.07 0.16 0.26 0.34 0.49 0.73 0.87 1.02 1.22 1.28 1.30 1.37 1.38 1.36 1.19 0.84 0.61 0.58 0.57 0.48 0.39 0.35 0.33 0.32 0.33 0.31 0.29 0.31 0.32 0.31 0.29", "r²SCAN, half a hole": "0.00 0.00 0.00 0.00 0.00 0.00 0.00 0.01 0.02 0.06 0.12 0.18 0.22 0.28 0.40 0.53 0.65 0.84 0.99 1.04 1.20 1.43 1.39 1.26 1.20 1.13 1.04 1.08 1.05 0.86 0.66 0.53 0.46 0.48 0.45 0.40 0.41 0.42 0.41 0.37 0.32", "LAK, whole hole": "0.00 0.00 0.00 0.00 0.00 0.00 0.00 0.00 0.00 0.02 0.06 0.15 0.25 0.34 0.48 0.70 0.83 0.96 1.20 1.29 1.30 1.36 1.38 1.36 1.19 0.84 0.60 0.55 0.56 0.48 0.39 0.34 0.32 0.30 0.31 0.30 0.27 0.29 0.31 0.31 0.30"}, "peaks_in_eV_(and_Mb)": {"r²SCAN, whole hole": "538.7 (1.38)", "r²SCAN, half a hole": "538.6 (1.45), 541.7 (1.09)", "LAK, whole hole": "538.8 (1.38)"}, "edge_eV": {"r²SCAN, whole hole": 533.96, "r²SCAN, half a hole": 534.28, "LAK, whole hole": 534.0}, "mean_energy_eV": {"r²SCAN, whole hole": 539.53, "r²SCAN, half a hole": 540.2, "LAK, whole hole": 539.53}}, "change_from_the_perfect_film_eV": {"edge": {"r²SCAN, whole hole": 1.94, "r²SCAN, half a hole": 2.32, "LAK, whole hole": 2.06}, "mean energy": {"r²SCAN, whole hole": 0.98, "r²SCAN, half a hole": 1.34, "LAK, whole hole": 1.04}}, "run_times": ["r²SCAN ground state, with core levels and field gradients, in VASP, 2 runs (150 to 151 atoms): 481 to 530 s each on 16 vCPUs (AMD EPYC).", "r²SCAN single point with a core hole, and its absorption at that density, in VASP, 2 runs (150 to 151 atoms): 1,128 to 1,678 s each on 16 vCPUs (AMD EPYC).", "r²SCAN single point with half a core hole, and its absorption at that density, in VASP, 2 runs (150 to 151 atoms): 1,195 to 1,507 s each on 16 vCPUs (AMD EPYC, Intel Xeon).", "LAK single point with a core hole, and its absorption at that density, in VASP, 2 runs (150 to 151 atoms): 1,248 to 1,293 s each on 16 vCPUs (Intel Xeon).", "LAK ground state, with core levels and field gradients, in VASP, 2 runs (150 to 151 atoms): 446 to 732 s each on 16 vCPUs (AMD EPYC, Intel Xeon)."]}